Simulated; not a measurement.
{"formula": "LaV3O9", "space_group": "P2_1/m", "property": "Seebeck coefficient against doping and temperature", "of": {"carriers": "electrons"}, "method": {"name": "Boltzmann equation at a constant relaxation time, on r²SCAN's bands with spin–orbit coupling", "program": "The DFT code and BoltzTraP2 26.3.1", "known_error": "In our only tests with gaps over 1 eV in r²SCAN, on three oxides and TiCoSb, whose gaps reach 2.2 eV, it fell short of all 14 measured coefficients, typically by a third. Our checks add no k-points between the lines that a note describes, so a value can occasionally be off by several times what they show, above all where many bands cross near an edge, as in a supercell."}, "notes": ["Each mass is that of one parabolic band with as many electrons and the same conductivity or Seebeck coefficient.", "While one sign of carrier conducts, the coefficient depends on how the relaxation time changes with energy, and not on its length. The second set of values has scattering in proportion to the density of states, which in doped crystals missed measurements by more, nearly always falling short, and sometimes had the wrong sign.", "Doping only moves the Fermi level in the static crystal's bands, which is crude at 10²¹ per cm³. Phonon drag and polarons are left out, and whether the crystal can be so doped or so heated isn't calculated.", "The remaining notes are on the crystal's structure and ground state.", "In our tests on thirteen oxides of pentavalent V, the gap in r²SCAN was from 13% narrower than the measured one to 30% wider, and more often wider."], "caution": "Some of these results are doubtful; see the notes after them.", "values": {"net_doping_per_cm3": [1e+18, 1e+19, 1e+20, 1e+21], "seebeck_coefficient_microvolt_per_K": {"300 K": [-700, -502, -307, -132], "600 K": [-774, -575, -377, -182], "900 K": [-805, -606, -408, -209]}, "seebeck_coefficient_with_scattering_by_density_of_states_microvolt_per_K": {"300 K": [-631, -433, -241, -91], "600 K": [-727, -529, -332, -144], "900 K": [-770, -571, -373, -177]}, "seebeck_coefficient_by_axis_microvolt_per_K": {"best conducting": {"300 K": [-709, -511, -316, -136], "600 K": [-776, -577, -379, -181], "900 K": [-803, -605, -406, -206]}, "second": {"300 K": [-626, -427, -230, -53], "600 K": [-759, -562, -369, -212], "900 K": [-843, -645, -447, -258]}, "third": {"300 K": [-649, -451, -256, -78], "600 K": [-739, -540, -340, -140], "900 K": [-798, -600, -403, -222]}}, "conductivity_over_relaxation_time_1e18_per_ohm_m_s": {"300 K": [0.0091, 0.09, 0.89, 7.8], "600 K": [0.0067, 0.067, 0.67, 6.1], "900 K": [0.0051, 0.051, 0.5, 4.6]}, "conductivity_over_relaxation_time_by_axis_1e18_per_ohm_m_s": {"best conducting": {"300 K": [0.024, 0.24, 2.4, 22], "600 K": [0.019, 0.19, 1.8, 17], "900 K": [0.014, 0.14, 1.4, 13]}, "second": {"300 K": [0.0021, 0.021, 0.19, 0.93], "600 K": [0.00095, 0.0095, 0.093, 0.8], "900 K": [0.00077, 0.0077, 0.077, 0.74]}, "third": {"300 K": [0.0013, 0.013, 0.12, 0.67], "600 K": [0.0007, 0.007, 0.067, 0.47], "900 K": [0.00047, 0.0046, 0.045, 0.38]}}, "fermi_level_above_the_conduction_band_bottom_eV": {"300 K": [-0.14, -0.08, -0.02, 0.06], "600 K": [-0.35, -0.23, -0.11, 0.02], "900 K": [-0.58, -0.4, -0.22, -0.03]}, "conductivity_mass_in_electron_masses": {"300 K": [3.1, 3.1, 3.2, 3.6], "600 K": [4.2, 4.2, 4.2, 4.6], "900 K": [5.6, 5.6, 5.6, 6.1]}, "seebeck_mass_in_electron_masses": {"300 K": [5.0, 5.0, 5.0, 5.1], "600 K": [4.4, 4.4, 4.4, 4.1], "900 K": [3.7, 3.7, 3.7, 3.5]}, "highest_power_factor_over_relaxation_time_1e10_W_per_m_K2_s": {"300 K": 14, "600 K": 20, "900 K": 20}, "doping_at_that_power_factor_per_cm3": {"300 K": 7e+20, "600 K": 1e+21, "900 K": 1e+21}, "seebeck_coefficient_at_that_power_factor_microvolt_per_K": {"300 K": -159, "600 K": -185, "900 K": -209}, "gap_of_these_bands_eV": 2.93}, "structure": {"cell": {"a": 4.974, "b": 9.489, "c": 7.44, "beta": 100.25}, "sites": [["La", "2e", 0.0784, 0.25, 0.0009], ["V", "2e", 0.7358, 0.25, 0.3487], ["V", "4f", 0.4441, 0.5725, 0.3011], ["O", "2e", 0.0654, 0.25, 0.3532], ["O", "2e", 0.6141, 0.25, 0.125], ["O", "2e", 0.7165, 0.25, 0.723], ["O", "4f", 0.2227, 0.0089, 0.1442], ["O", "4f", 0.2817, 0.1096, 0.7815], ["O", "4f", 0.3883, 0.5926, 0.5598]], "relaxed_in": "r²SCAN", "starting_structure": "a calculated one from the Materials Project"}, "ground_state": {"method": "r²SCAN", "program": "dft", "energy_above_hull_meV_per_atom": 14, "magnetic_order": "none"}, "notes_on_the_results": {"notes": ["The bands have a gap of 2.93 eV, against a gap of 2.93 eV without spin–orbit coupling. r²SCAN puts empty f bands too low and filled ones too high, so these results would be unreliable if the narrow f bands of La lay near a band edge, which this calculation doesn't tell.", "Within 0.3 eV of their bottom, the conduction bands have minima at the zone-boundary point k = (0.5, 0, 0) (one valley), at the zone-boundary point k = (0.5, 0, −0.5) (one valley, 0.12 eV higher) and at a point near k = (0.22, 0, −0.17) (2 valleys, 0.24 eV higher). Here k is in the reciprocal axes of the conventional cell. Valleys with a barrier of under 15 meV between them count as one. Where two bands cross, the interpolation can make the crossing look like a valley.", "The sums count the calculated bands' states within 1.2 eV of the band edges, with BoltzTraP2's limit on the Fermi function's argument (fd._FD_XMAX) set to 60. For the second set, our script finds the mean squared velocity at each energy in bins of 0.005 meV, on up to eight randomly shifted k-meshes.", "BoltzTraP2 interpolated the bands from 574 k-points that symmetry leaves distinct, and misses further points near the edges by about 1 meV. The crystal's lattice planes lie up to 9.5 Å apart, so each k-point near a band edge was put on a line of 12 across the zone, at right angles to those planes. As a check, the sums were repeated with lines of half as many, and with a Fourier series that is smoother from one line to the next, each time with other random shifts. That changes the given tables of Seebeck coefficients and conductivities by 4% or less, with a coefficient's size taken as at least 86 μV/K and at most 500.", "The values without an axis are for grains of all orientations side by side. In so low a symmetry the axes are the conductivity's principal ones, which are found anew at each doping and temperature. It can conduct under 5% as well along the second and along the third as it does at best, so the coefficient there is of little use.", "The highest power factor is sought among the dopings of 10¹⁷ to 10²¹ per cm³ that give the coefficient the carriers' own sign, and leave the Fermi level within 0.5 eV of the gap. At 900 K it is still rising at one of those limits."]}, "run_times": {"this_property": ["r²SCAN+SOC single point with band energies, 6 runs (26 atoms, 24 k-points): from 65 s (bands at 42 k-points) to 3.5 min (bands at 123 k-points) on 16 vCPUs, summing to 11 min.", "BoltzTraP2, band interpolation and Boltzmann transport, 3 runs (26 atoms, 26 bands): from 21 s (288 irreducible k-points) to 30 s (574 irreducible k-points) on 4 vCPUs (AMD EPYC), summing to 79 s.", "BoltzTraP2, band interpolation and search for valleys (26 atoms, 26 bands, 212 irreducible k-points): 2 s on 4 vCPUs (AMD EPYC).", "Together these used 3.0 vCPU-hours."]}}